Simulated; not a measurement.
{"formula": "CaNbO3", "space_group": "P-1", "property": "spin–orbit splittings at the band edges", "method": {"name": "r²SCAN with spin–orbit coupling", "program": "dft", "known_error": "In our tests on 11 semiconductors with no atom heavier than tellurium, r²SCAN's split-off energies were typically 5% under the measured ones (in Carrier and Wei, arXiv:cond-mat/0403409), while its gaps are usually too narrow, and its spin splittings have had only one test against measurement (Sakano et al., arXiv:1205.3005)."}, "notes": ["The bands, and so the gap, were made self-consistent with spin–orbit coupling, with no atom moved.", "The crystal has an inversion, which with time reversal keeps every level twofold, so no band's spins are split.", "Coordinates of k are in the reciprocal axes of the conventional cell."], "caution": "The crystal's structure or ground state is in some doubt; see the notes after the results.", "values": {"r²SCAN_gap_without_the_coupling_eV": 0.99, "r²SCAN_gap_with_the_coupling_eV": 0.99, "valence_top_at": "zone-boundary point k = (0, 0, 0.5)", "conduction_bottom_at": "zone-boundary point k = (0, 0, 0.5)", "valence_spin_splitting_meV": 0, "valence_spin_splitting_coefficient_α_eV_Å": 0, "conduction_spin_splitting_meV": 0, "conduction_spin_splitting_coefficient_α_eV_Å": 0}, "structure": {"cell": {"a": 5.276, "b": 5.359, "c": 5.933, "alpha": 67.49, "beta": 65.05, "gamma": 61.71}, "sites": [["Ca", "2i", 0.1395, 0.148, 0.0768], ["Nb", "2i", 0.3634, 0.3621, 0.4702], ["O", "2i", 0.0414, 0.484, 0.2752], ["O", "2i", 0.3052, 0.9265, 0.7113], ["O", "2i", 0.4588, 0.7213, 0.2429]], "relaxed_in": "r²SCAN", "starting_structure": "a calculated one from the Alexandria database"}, "ground_state": {"method": "r²SCAN", "program": "dft", "energy_above_hull_meV_per_atom": 98, "magnetic_order": "none"}, "notes_on_the_results": {"notes": ["Without the coupling, neither edge is a threefold level that lies clear of the other bands, so no split-off energy is given.", "The remaining notes are on the crystal's structure and ground state.", "Another structure of this formula, one from the Materials Project in space group Pnma, lies 37 meV per atom below the crystal.", "At its size, the gap in r²SCAN is typically 20 to 40% too narrow, by our tests, and can be under half the real one."]}, "run_times": {"this_property": ["r²SCAN+SOC single point with band energies (10 atoms, 5×5×5 k-mesh, with a search for the band edges over many further k-points): 14 s on 16 vCPUs (AMD EPYC)."]}}